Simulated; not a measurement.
{"material": "amorphous Al₀.₈Hf₀.₂O₁.₁₆N₀.₂₉ on GaN", "family": "amorphous insulators on GaN and silicon carbide", "design": {"channel": "GaN", "host": "Al", "guest": "Hf", "share": 0.2, "nitrogen": 0.2}, "what": "one cell of amorphous Al₀.₈Hf₀.₂O₁.₁₆N₀.₂₉", "formula": "Al40Hf10N14O59", "method": "Quenched from the melt with the learned potential PET-MAD, which also gave the vibrations, and relaxed with its cell in r²SCAN (our DFT code). The gap with vibrations is from one snapshot, so its difference from the gap at rest is noisy. A gap is at Γ. It passes over one filled level for every 20 anions, and up to as many empty ones that are spread over fewer than ten atoms. The optical permittivity is from r²SCAN in VASP.", "check_against_measurements": {"summary": "Barriers for holes were compared with 18 photoemission values from three groups, mostly of simple oxides on GaN. A change of insulator within one group's values was 0.63 eV off, against 1.03 eV for predicting no change, but among the metal oxides alone it was hardly better than predicting no change. Barriers for electrons failed the same check (1.6 eV off, no better than no change), and oxynitrides, the interface's own dipole and the other properties are unchecked.", "properties": {"barrier for holes": {"bar": "missed, with an error in a change of 0.63 eV, where 0.5 was allowed and predicting no change gives 1.03", "least_change_taken_as_resolved": "0.65 eV"}}, "failed": {"barrier for electrons": "an error in a change of 1.63 eV, against a bar of 0.50 and 1.60 for predicting no change"}}, "known_limit": "Against 12 measured cases on GaN and SiC, ten of this method's conduction edges were within about 0.8 eV, as often high as low. MgO's was about 3 eV too low, and that of an oxide of Al and Ti 1.5 eV too high. So a change in the barrier for electrons between insulators was no better than predicting none.", "caveats": ["By our own rule, a cell is partly crystallised if its cations' strongest Bragg peak is over half a perfect crystal's. Glassy ones have 0.15 to 0.4 of it, and some lie between.", "The hybrid's gaps of these glasses can miss those of real films by about 2 eV either way. Silica's is 9.9 eV against a measured 8.9 (Afanas'ev and Stesmans, 2000), and MgO's barriers on GaN are 2.3 eV for holes and 0.1 for electrons, against a measured 1.2 and 2.8 (Supardan and colleagues, 2019)."], "quench_ps": 14.1, "partly_crystallised": false, "gap_ev": {"r2scan": 3.729, "hse06": 4.6, "dielectric_dependent_pbe0": 5.67, "dielectric_dependent_pbe0_with_vibrations": 5.339}, "cations": {"Al": {"anions_around": 4.275, "median_bond_angstrom": 1.818}, "Hf": {"anions_around": 6.1, "median_bond_angstrom": 2.133}}, "largest_force_left_ev_angstrom": 0.041, "structure_from_learned_potential": {"lattice_angstrom": [[11.204, 0.0, 0.0], [0.0, 11.204, 0.0], [0.0, 0.0, 11.204]], "sites_fractional": [["Al", 0.5865, 0.8316, 0.052], ["O", 0.7029, 0.2389, 0.1269], ["O", 0.9146, 0.8016, 0.0347], ["O", 0.2698, 0.6035, 0.0324], ["Al", 0.5741, 0.7366, 0.7994], ["Al", 0.0345, 0.4666, 0.3259], ["O", 0.4498, 0.9007, 0.9929], ["Hf", 0.4337, 0.2748, 0.585], ["Al", 0.2986, 0.2011, 0.1271], ["Al", 0.7224, 0.3324, 0.4984], ["Al", 0.8499, 0.2676, 0.9069], ["O", 0.6765, 0.4767, 0.5483], ["O", 0.8382, 0.5235, 0.7096], ["O", 0.8607, 0.2598, 0.5258], ["O", 0.2466, 0.506, 0.543], ["Al", 0.0386, 0.9045, 0.0126], ["Al", 0.47, 0.0307, 0.0773], ["O", 0.0691, 0.1719, 0.5663], ["Al", 0.1964, 0.8248, 0.5126], ["Al", 0.2001, 0.6828, 0.2872], ["N", 0.2835, 0.0199, 0.7591], ["Al", 0.1366, 0.535, 0.0712], ["O", 0.6863, 0.8159, 0.4603], ["O", 0.5251, 0.141, 0.3528], ["O", 0.7208, 0.3639, 0.9285], ["O", 0.8909, 0.8226, 0.7825], ["O", 0.622, 0.9851, 0.1071], ["Hf", 0.7691, 0.4091, 0.2064], ["O", 0.7826, 0.1086, 0.9306], ["O", 0.0396, 0.408, 0.6339], ["Hf", 0.3193, 0.7708, 0.0302], ["O", 0.2652, 0.7411, 0.6277], ["O", 0.2053, 0.9331, 0.0168], ["Al", 0.1696, 0.6257, 0.8374], ["O", 0.4449, 0.8225, 0.7644], ["O", 0.8182, 0.0199, 0.1978], ["O", 0.0929, 0.5772, 0.22], ["N", 0.6678, 0.9714, 0.7301], ["O", 0.1557, 0.3711, 0.3712], ["Al", 0.4396, 0.4789, 0.8091], ["Al", 0.7862, 0.0757, 0.768], ["N", 0.8892, 0.8163, 0.3029], ["N", 0.2447, 0.1917, 0.963], ["Hf", 0.7742, 0.8574, 0.6184], ["Al", 0.9736, 0.2655, 0.665], ["Al", 0.6863, 0.52, 0.944], ["Hf", 0.3798, 0.0178, 0.3803], ["Al", 0.042, 0.2803, 0.1432], ["Al", 0.7417, 0.0909, 0.0813], ["Al", 0.2034, 0.144, 0.6604], ["O", 0.332, 0.8435, 0.4308], ["O", 0.0452, 0.9772, 0.8728], ["O", 0.8442, 0.2243, 0.7536], ["N", 0.8893, 0.0109, 0.6414], ["O", 0.159, 0.2005, 0.2098], ["Al", 0.0004, 0.9258, 0.7252], ["O", 0.4381, 0.3615, 0.9134], ["O", 0.6936, 0.76, 0.1615], ["Al", 0.5184, 0.2956, 0.3155], ["Al", 0.3862, 0.2139, 0.8716], ["O", 0.112, 0.7461, 0.406], ["N", 0.6264, 0.4905, 0.1004], ["O", 0.2711, 0.2894, 0.6865], ["O", 0.0501, 0.9695, 0.1549], ["Al", 0.2915, 0.4553, 0.4011], ["Al", 0.8225, 0.7621, 0.9063], ["O", 0.434, 0.2951, 0.1731], ["Al", 0.9485, 0.9697, 0.27], ["Al", 0.8871, 0.1023, 0.5028], ["N", 0.4845, 0.6332, 0.5588], ["O", 0.9688, 0.3814, 0.8732], ["O", 0.087, 0.2, 0.7812], ["O", 0.3093, 0.5839, 0.3199], ["Hf", 0.7044, 0.9051, 0.2999], ["O", 0.616, 0.2264, 0.5552], ["Hf", 0.4923, 0.9966, 0.7109], ["O", 0.9494, 0.357, 0.2434], ["Al", 0.1942, 0.428, 0.6688], ["Al", 0.958, 0.5636, 0.6078], ["N", 0.2863, 0.5323, 0.7711], ["Hf", 0.1459, 0.174, 0.4003], ["Hf", 0.5618, 0.3194, 0.039], ["O", 0.6666, 0.7942, 0.9219], ["O", 0.9687, 0.5525, 0.4401], ["Al", 0.2092, 0.9646, 0.1871], ["O", 0.8428, 0.5732, 0.2097], ["Al", 0.1951, 0.046, 0.8951], ["Al", 0.0952, 0.281, 0.9215], ["O", 0.0481, 0.6085, 0.734], ["Al", 0.9542, 0.7153, 0.4164], ["N", 0.2996, 0.1505, 0.4957], ["Al", 0.3414, 0.6048, 0.6234], ["O", 0.82, 0.6045, 0.9276], ["O", 0.6858, 0.7184, 0.6906], ["O", 0.1937, 0.0012, 0.345], ["O", 0.1235, 0.9022, 0.6307], ["Al", 0.9427, 0.5343, 0.8426], ["O", 0.905, 0.7251, 0.5631], ["O", 0.1297, 0.3807, 0.0569], ["Al", 0.6077, 0.0896, 0.4798], ["O", 0.4859, 0.7107, 0.0922], ["O", 0.564, 0.6267, 0.3377], ["O", 0.5275, 0.8897, 0.302], ["N", 0.5792, 0.5698, 0.8278], ["Al", 0.8528, 0.7229, 0.1706], ["O", 0.9794, 0.0791, 0.3769], ["O", 0.4747, 0.4139, 0.6731], ["N", 0.6713, 0.3651, 0.3434], ["Al", 0.6822, 0.5584, 0.6835], ["O", 0.2374, 0.8011, 0.1898], ["O", 0.0573, 0.5919, 0.9491], ["Al", 0.5819, 0.6266, 0.184], ["O", 0.4932, 0.1533, 0.9825], ["O", 0.2243, 0.7708, 0.8655], ["O", 0.4696, 0.1732, 0.7425], ["Al", 0.5453, 0.5166, 0.4564], ["O", 0.9702, 0.2178, 0.0195], ["Hf", 0.5049, 0.7789, 0.4552], ["Al", 0.277, 0.8523, 0.7405], ["N", 0.499, 0.9772, 0.5323], ["O", 0.7486, 0.0381, 0.4348], ["N", 0.4377, 0.3854, 0.4257], ["N", 0.3523, 0.054, 0.1842]]}, "structure_after_r2scan": {"lattice_angstrom": [[11.135, 0.066, -0.072], [0.066, 11.174, 0.082], [-0.072, 0.082, 11.303]], "sites_fractional": [["Al", 0.5872, 0.8315, 0.0508], ["O", 0.7023, 0.2383, 0.1267], ["O", 0.9144, 0.8022, 0.0369], ["O", 0.2715, 0.6068, 0.0423], ["Al", 0.576, 0.7379, 0.8006], ["Al", 0.0302, 0.4698, 0.3222], ["O", 0.4491, 0.9021, 0.9906], ["Hf", 0.4337, 0.2763, 0.5857], ["Al", 0.2989, 0.203, 0.1259], ["Al", 0.722, 0.3302, 0.4978], ["Al", 0.8502, 0.2674, 0.9068], ["O", 0.6772, 0.4738, 0.5465], ["O", 0.8353, 0.5264, 0.7078], ["O", 0.8609, 0.2572, 0.5275], ["O", 0.2485, 0.5018, 0.5449], ["Al", 0.0356, 0.909, 0.0146], ["Al", 0.4692, 0.0302, 0.0754], ["O", 0.0695, 0.1699, 0.5675], ["Al", 0.1964, 0.82, 0.5159], ["Al", 0.198, 0.6861, 0.2867], ["N", 0.2829, 0.021, 0.7595], ["Al", 0.1368, 0.5384, 0.0701], ["O", 0.6878, 0.8123, 0.4583], ["O", 0.5274, 0.1388, 0.3521], ["O", 0.721, 0.3636, 0.93], ["O", 0.8916, 0.8174, 0.7829], ["O", 0.6223, 0.9833, 0.1062], ["Hf", 0.7673, 0.4069, 0.2065], ["O", 0.7836, 0.1075, 0.9324], ["O", 0.0385, 0.4058, 0.6356], ["Hf", 0.3173, 0.7741, 0.0319], ["O", 0.2688, 0.7375, 0.6305], ["O", 0.2019, 0.9371, 0.016], ["Al", 0.1696, 0.6282, 0.8317], ["O", 0.4461, 0.8239, 0.7628], ["O", 0.8156, 0.0231, 0.2022], ["O", 0.0912, 0.5811, 0.2179], ["N", 0.6699, 0.9702, 0.7327], ["O", 0.1538, 0.3738, 0.3697], ["Al", 0.4409, 0.4785, 0.8077], ["Al", 0.7879, 0.0746, 0.7701], ["N", 0.8894, 0.8168, 0.3024], ["N", 0.2449, 0.1937, 0.9627], ["Hf", 0.7737, 0.8581, 0.6167], ["Al", 0.9739, 0.2624, 0.6663], ["Al", 0.6875, 0.5198, 0.943], ["Hf", 0.3801, 0.0177, 0.3793], ["Al", 0.0424, 0.2825, 0.1421], ["Al", 0.7406, 0.0909, 0.0813], ["Al", 0.2055, 0.1434, 0.6589], ["O", 0.331, 0.8455, 0.4363], ["O", 0.0407, 0.9762, 0.8723], ["O", 0.845, 0.2233, 0.7553], ["N", 0.8898, 0.0101, 0.6446], ["O", 0.1612, 0.2035, 0.21], ["Al", 0.0005, 0.9208, 0.7274], ["O", 0.4384, 0.3604, 0.9096], ["O", 0.6939, 0.7593, 0.163], ["Al", 0.5175, 0.2942, 0.3155], ["Al", 0.3851, 0.2138, 0.8689], ["O", 0.1117, 0.7469, 0.4068], ["N", 0.6268, 0.4917, 0.0987], ["O", 0.2723, 0.2876, 0.69], ["O", 0.0472, 0.9733, 0.1551], ["Al", 0.2892, 0.4562, 0.4024], ["Al", 0.8247, 0.7607, 0.9079], ["O", 0.4337, 0.2968, 0.1726], ["Al", 0.9485, 0.9711, 0.2713], ["Al", 0.8904, 0.1001, 0.5054], ["N", 0.4885, 0.6291, 0.5572], ["O", 0.9687, 0.3817, 0.8719], ["O", 0.0885, 0.1972, 0.7844], ["O", 0.3081, 0.5888, 0.3273], ["Hf", 0.7032, 0.9047, 0.2999], ["O", 0.6153, 0.2247, 0.5542], ["Hf", 0.4946, 0.9966, 0.7101], ["O", 0.9493, 0.3559, 0.2424], ["Al", 0.1937, 0.4278, 0.6712], ["Al", 0.9555, 0.5617, 0.6065], ["N", 0.2865, 0.5313, 0.7711], ["Hf", 0.1444, 0.1755, 0.3997], ["Hf", 0.5593, 0.3208, 0.0389], ["O", 0.6679, 0.7916, 0.9233], ["O", 0.9681, 0.5524, 0.44], ["Al", 0.2083, 0.9688, 0.185], ["O", 0.8435, 0.5713, 0.2119], ["Al", 0.1889, 0.0515, 0.8903], ["Al", 0.0955, 0.2825, 0.922], ["O", 0.0483, 0.6068, 0.7299], ["Al", 0.9537, 0.7156, 0.4175], ["N", 0.2996, 0.1522, 0.4962], ["Al", 0.3453, 0.6, 0.6225], ["O", 0.8222, 0.6026, 0.9272], ["O", 0.6824, 0.7212, 0.6883], ["O", 0.1954, 0.0065, 0.3414], ["O", 0.1247, 0.8967, 0.6345], ["Al", 0.9427, 0.5352, 0.8391], ["O", 0.9058, 0.7264, 0.5624], ["O", 0.128, 0.3838, 0.0566], ["Al", 0.6094, 0.0879, 0.4805], ["O", 0.486, 0.7124, 0.0919], ["O", 0.5645, 0.6256, 0.3364], ["O", 0.5249, 0.8874, 0.3015], ["N", 0.579, 0.5703, 0.8258], ["Al", 0.8539, 0.7224, 0.1728], ["O", 0.9797, 0.0773, 0.3794], ["O", 0.4728, 0.4165, 0.6716], ["N", 0.6708, 0.3624, 0.3425], ["Al", 0.6758, 0.5602, 0.6779], ["O", 0.2358, 0.8049, 0.1908], ["O", 0.0604, 0.5933, 0.9437], ["Al", 0.5827, 0.627, 0.1842], ["O", 0.4931, 0.1545, 0.983], ["O", 0.2263, 0.7709, 0.8648], ["O", 0.472, 0.1729, 0.743], ["Al", 0.546, 0.5145, 0.4523], ["O", 0.9716, 0.2189, 0.0195], ["Hf", 0.506, 0.7773, 0.4549], ["Al", 0.2769, 0.8531, 0.7398], ["N", 0.5023, 0.9752, 0.5328], ["O", 0.7511, 0.033, 0.4397], ["N", 0.4378, 0.3847, 0.4243], ["N", 0.3529, 0.0541, 0.1826]]}, "run_times": ["r²SCAN and HSE06 on the channel's crystal in our DFT code (4 atoms): 11 s on 16 vCPUs (Intel Xeon).", "melt, quench and vibrations of the glass with PET-MAD, 6 runs (123 atoms): 2,396 to 3,025 s each on 4 vCPUs (AMD EPYC).", "r²SCAN relaxation of the glass in our DFT code, 6 runs (123 atoms): 190 to 722 s each on 16 vCPUs (Intel Xeon).", "levels of the glass in our DFT code, once with HSE06 and twice with dielectric-dependent PBE0, 6 runs (123 atoms): 408 to 781 s each on 16 vCPUs (Intel Xeon).", "melt and quench of the insulator on the channel with PET-MAD, 10 runs (299 atoms): 729 to 2,832 s each on 16 vCPUs (AMD EPYC, Intel Xeon).", "r²SCAN relaxation of the stack in our DFT code, 10 runs (389 atoms): 439 to 1,139 s each on 16 vCPUs (AMD EPYC, Intel Xeon)."]}